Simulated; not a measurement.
{"formula": "Ba2Ca(PO4)2", "space_group": "C2/m", "property": "Seebeck coefficient against doping and temperature", "of": {"carriers": "holes"}, "method": {"name": "Boltzmann equation at a constant relaxation time, on HSE06's bands with spin–orbit coupling, as our own script fitted them to its levels and r²SCAN's", "program": "The DFT code and BoltzTraP2 26.3.1", "known_error": "In our only tests with gaps over 1 eV in r²SCAN, on three oxides and TiCoSb, whose gaps reach 2.2 eV, it fell short of all 14 measured coefficients, typically by a third."}, "notes": ["BoltzTraP2 interpolated the bands from 104 k-points that symmetry leaves distinct, and misses further points near the edges by about 1 meV.", "Each mass is that of one parabolic band with as many holes and the same conductivity or Seebeck coefficient.", "The values without an axis are for grains of all orientations side by side. In so low a symmetry the axes are the conductivity's principal ones, which are found anew at each doping and temperature.", "While one sign of carrier conducts, the coefficient depends on how the relaxation time changes with energy, and not on its length. The second set of values has scattering in proportion to the density of states, which in doped crystals missed measurements by more, nearly always falling short, and sometimes had the wrong sign.", "Doping only moves the Fermi level in the static crystal's bands, which is crude at 10²¹ per cm³. Phonon drag and polarons are left out, and whether the crystal can be so doped or so heated isn't calculated.", "The remaining notes are on the crystal's structure and ground state.", "The gap in r²SCAN is typically 20 to 30% too narrow, by our tests."], "caution": "Some of these results are doubtful; see the notes after them.", "values": {"net_doping_per_cm3": [1e+18, 1e+19, 1e+20, 1e+21], "seebeck_coefficient_microvolt_per_K": {"300 K": [739, 541, 344, 160], "600 K": [807, 608, 410, 213], "900 K": [843, 644, 446, 248]}, "seebeck_coefficient_with_scattering_by_density_of_states_microvolt_per_K": {"300 K": [674, 476, 282, 120], "600 K": [772, 574, 376, 186], "900 K": [816, 617, 419, 223]}, "seebeck_coefficient_by_axis_microvolt_per_K": {"best conducting": {"300 K": [761, 563, 366, 175], "600 K": [808, 610, 411, 210], "900 K": [832, 634, 435, 235]}, "second": {"300 K": [694, 532, 336, 147], "600 K": [813, 615, 417, 224], "900 K": [868, 669, 471, 277]}, "third": {"300 K": [731, 496, 300, 127], "600 K": [794, 596, 398, 210], "900 K": [847, 648, 450, 256]}}, "conductivity_over_relaxation_time_1e18_per_ohm_m_s": {"300 K": [0.0047, 0.047, 0.46, 4.1], "600 K": [0.0034, 0.033, 0.33, 3.1], "900 K": [0.0026, 0.026, 0.26, 2.4]}, "conductivity_over_relaxation_time_by_axis_1e18_per_ohm_m_s": {"best conducting": {"300 K": [0.0077, 0.077, 0.77, 7.5], "600 K": [0.0061, 0.061, 0.61, 5.8], "900 K": [0.0046, 0.046, 0.46, 4.3]}, "second": {"300 K": [0.0032, 0.031, 0.31, 2.7], "600 K": [0.0022, 0.022, 0.22, 2.0], "900 K": [0.0018, 0.018, 0.18, 1.7]}, "third": {"300 K": [0.0032, 0.031, 0.3, 2.1], "600 K": [0.0018, 0.018, 0.17, 1.5], "900 K": [0.0013, 0.013, 0.13, 1.3]}}, "fermi_level_below_the_valence_band_top_eV": {"300 K": [-0.16, -0.1, -0.04, 0.03], "600 K": [-0.38, -0.26, -0.14, -0.01], "900 K": [-0.62, -0.44, -0.26, -0.08]}, "conductivity_mass_in_electron_masses": {"300 K": [6.0, 6.0, 6.1, 6.9], "600 K": [8.4, 8.4, 8.5, 9.1], "900 K": [11, 11, 11, 12]}, "seebeck_mass_in_electron_masses": {"300 K": [6.7, 6.7, 6.7, 6.7], "600 K": [5.7, 5.7, 5.6, 5.4], "900 K": [5.0, 5.0, 5.0, 4.8]}, "highest_power_factor_over_relaxation_time_1e10_W_per_m_K2_s": {"300 K": 11, "600 K": 14, "900 K": 15}, "doping_at_that_power_factor_per_cm3": {"300 K": 9e+20, "600 K": 1e+21, "900 K": 1e+21}, "seebeck_coefficient_at_that_power_factor_microvolt_per_K": {"300 K": 166, "600 K": 213, "900 K": 248}, "gap_of_these_bands_eV": 5.55}, "structure": {"cell": {"a": 12.39, "b": 5.45, "c": 6.821, "beta": 104.79}, "sites": [["Ba", "4i", 0.3267, 0, 0.287], ["Ca", "2a", 0, 0, 0], ["P", "4i", 0.3517, 0, 0.7916], ["O", "4i", 0.2373, 0, 0.6348], ["O", "4i", 0.4473, 0, 0.6856], ["O", "8j", 0.141, 0.2702, 0.0716]], "relaxed_in": "r²SCAN", "starting_structure": "a calculated one, made by putting other elements into a structure from the Materials Project or the Crystallography Open Database and relaxing it with the learned potential PET-OMat"}, "ground_state": {"method": "r²SCAN", "program": "dft", "energy_above_hull_meV_per_atom": 60, "magnetic_order": "none"}, "notes_on_the_results": {"notes": ["The holes are so heavy that they may hop rather than move in bands, which the calculation assumes.", "The bands are r²SCAN's, corrected by a fit to HSE06's own levels at 41 k-points. Near the edges the fit misses a point that is left out of it by about 2 meV, on average.", "The bands have a gap of 5.55 eV, against a gap of 4.47 eV in r²SCAN with spin–orbit coupling.", "Within 0.3 eV of their top, the valence bands have maxima at the zone-boundary point k = (0.5, 0.5, −0.5) (2 valleys), at a point near k = (0.58, 0, −0.38) (2 valleys, 0.16 eV lower), at a point near k = (0.33, 0, 0.38) (2 valleys, 0.22 eV lower) and at a point near k = (0.99, 0.37, 0) (2 valleys, 0.25 eV lower). Here k is in the reciprocal axes of the conventional cell. Valleys with a barrier of under 15 meV between them count as one.", "The highest power factor is sought among the dopings of 10¹⁷ to 10²¹ per cm³ that give the coefficient the carriers' own sign, and leave the Fermi level within 0.5 eV of the gap. At 600 and 900 K it is still rising at one of those limits."]}, "run_times": {"this_property": ["r²SCAN+SOC single point with band energies, 5 runs (13 atoms, 48 k-points): from 7 s (bands at 5 k-points) to 35 s (bands at 82 k-points) on 16 vCPUs (Intel Xeon), summing to 80 s.", "Gaussian-process model of a hybrid's correction to the bands, 3 runs: 1 s each on 4 vCPUs (AMD EPYC), summing to 3 s.", "HSE06+SOC single point with band energies, 2 runs (13 atoms, 3×3×3 k-mesh, light settings): 67 s (bands at 18 k-points) and 1.9 min (bands at 13 k-points) on 16 vCPUs (Intel Xeon).", "BoltzTraP2, band interpolation and Boltzmann transport (13 atoms, 7 bands, 104 irreducible k-points): 4 s on 4 vCPUs (AMD EPYC).", "BoltzTraP2, band interpolation and search for valleys (13 atoms, 7 bands, 104 irreducible k-points): 3 s on 4 vCPUs (AMD EPYC).", "Together these used 71 vCPU-minutes."]}}